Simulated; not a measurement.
{"material": "amorphous Al₅₇Zn₃₇Si₆ oxide", "family": "silicate glasses and oxynitrides", "design": {"base": "Al", "second": "Si", "second_percent": 6, "third": "Zn", "third_percent": 37, "fourth": null, "fourth_percent": 0, "nitrogen": 0}, "nominal_atomic_percent": {"Al": 24.31, "O": 57.36, "Si": 2.56, "Zn": 15.78}, "method": "One cell of this glass, which learned potentials quenched from the melt and DFT then relaxed. One cell's values scatter about the glass's. Springs kept the hot anions from pairing. So fast a quench leaves more disorder than a real glass has, and the composition may really crystallise or unmix. VASP then calculated the cells in r²SCAN+rVV10 at one k-point, without spin. A cell counts as relaxed if no force is over 0.15 eV/Å. A learned potential proposes how the ions follow a strain or a field, and directions in which it slides are pinned. That can leave one cell's modulus a fifth too high. The moduli are Voigt's averages, an upper bound. Neighbours are counted within 1.32 times the cation's usual distance to its three nearest anions, and their means are over the cations. The mean bond length averages each kind of bond's median. The formation energy is from the elements' crystals and molecules, whose runs had their own cutoff and k-meshes, with no correction. The electrons' responses are plain r²SCAN's. The spectrum is of independent electrons on a finer mesh, with the empty bands raised by HSE06's shift. Tauc's line is fitted where α is 30,000 to 200,000 per cm, and no gap is given where it ends well below the cells' lowest transitions. The index is at 633 nm, from ε∞ in a finite field, with that spectrum's dispersion.", "check_against_measurements": {"summary": "Against measurements on dense films and bulk glasses of oxides and oxynitrides, this method's mean error, and its root-mean-square error in a change, were: density 1% low and 5% (45 cases); Young's modulus 18% low and 21% (29 cases); index 1% high and 3% (34 cases); dielectric constant κ 3% low and 37% (76 cases); Tauc gap 13% low and 23% (31 cases, and 1 with no value). Over amorphous materials of all sorts, they were 1% high and 2% for 50 bond lengths, and 1% high and 13% for 53 coordination numbers. No formation energy or thermal conductivity was compared.", "properties": {"density": {"bar": "met", "least_change_taken_as_resolved": "12%"}, "Young's modulus": {"bar": "missed, with an error in a change of 21% (23% among films), against a bar of 11% and 64% for predicting no change", "least_change_taken_as_resolved": "26%"}, "refractive index": {"bar": "missed, with an error in a change of 4.1% among films, against a bar of 3.5% and 19% for predicting no change", "least_change_taken_as_resolved": "7%"}, "dielectric constant κ": {"bar": "missed, with an error in a change of 37% (45% among films), against a bar of 15% and 90% for predicting no change", "least_change_taken_as_resolved": "45%"}, "Tauc gap": {"bar": "missed, with an error in a change of 23%, against a bar of 9% and 39% for predicting no change", "least_change_taken_as_resolved": "26%"}, "mean bond length": {"bar": "missed, with an error in a change of 2.7% among films, against a bar of 2% and 22% for predicting no change", "least_change_taken_as_resolved": "4%"}, "mean coordination number": {"bar": "missed, with an error in a change of 13% (15% among films), against a bar of 10% and 69% for predicting no change", "least_change_taken_as_resolved": "17%"}}}, "atoms_in_the_cell": {"Al": 24, "O": 56, "Si": 2, "Zn": 16}, "density_g_per_cm3": 3.765, "youngs_modulus_gpa": 109.86, "mean_coordination": 4.167, "mean_bond_length_angstrom": 1.845, "formation_energy_ev_per_atom": -2.658, "static_dielectric_constant": 9.398, "refractive_index": 1.727, "bulk_modulus_gpa": 98.997, "shear_modulus_gpa": 41.77, "electronic_dielectric_constant": 2.92, "hse06_gap_between_levels_at_gamma_ev": 4.063, "failures": [], "structure_from_the_learned_potential": {"cubic_cell_side_angstrom": 10.579, "positions_angstrom": {"Al": [[9.496, 8.207, 2.428], [6.236, 5.359, 6.77], [5.897, 2.13, 9.855], [2.817, 0.421, 10.377], [10.197, 7.086, 9.603], [5.983, 2.962, 4.905], [5.733, 9.917, 9.905], [3.783, 3.534, 2.994], [7.663, 5.991, 2.301], [4.859, 1.352, 1.794], [1.664, 2.592, 1.146], [1.802, 6.085, 7.761], [8.531, 4.472, 4.842], [3.04, 6.452, 3.181], [8.82, 2.145, 8.831], [7.208, 2.879, 2.346], [3.3, 8.586, 8.829], [6.822, 0.739, 7.058], [7.662, 8.063, 10.544], [10.52, 8.415, 6.883], [10.083, 1.163, 6.263], [0.184, 5.181, 2.337], [6.076, 8.425, 7.369], [3.583, 4.977, 5.356]], "O": [[2.198, 5.053, 6.399], [0.608, 1.706, 2.176], [3.309, 2.324, 1.822], [2.521, 7.096, 8.963], [4.434, 8.722, 10.161], [6.694, 7.19, 1.321], [7.549, 4.42, 1.522], [1.831, 1.875, 10.142], [6.543, 7.045, 6.438], [7.632, 5.78, 4.043], [6.294, 2.064, 1.04], [0.12, 6.009, 8.293], [9.882, 3.802, 3.152], [0.43, 8.87, 2.994], [10.167, 4.607, 5.563], [5.144, 10.524, 2.918], [7.386, 3.01, 9.381], [7.589, 3.099, 4.186], [2.495, 4.562, 8.844], [3.062, 9.874, 4.704], [1.321, 6.02, 3.407], [9.872, 3.533, 8.932], [5.115, 5.358, 8.104], [4.133, 5.484, 10.567], [4.567, 0.689, 0.061], [0.741, 6.989, 0.405], [9.429, 6.408, 2.245], [7.769, 4.529, 6.545], [9.477, 0.81, 9.75], [2.227, 10.003, 9.04], [8.061, 8.607, 3.402], [5.349, 2.667, 3.253], [5.739, 1.59, 5.929], [6.911, 9.796, 0.638], [10.15, 1.413, 4.502], [0.725, 2.197, 6.958], [8.58, 1.632, 2.245], [1.211, 4.301, 1.168], [8.529, 6.529, 9.961], [3.322, 7.764, 2.077], [6.767, 8.595, 9.01], [10.154, 8.577, 8.604], [4.033, 5.161, 2.641], [4.309, 8.684, 7.384], [2.888, 3.542, 4.493], [6.532, 9.767, 6.291], [6.233, 0.698, 8.749], [5.253, 4.427, 5.577], [2.312, 10.212, 1.268], [1.49, 7.573, 6.55], [3.665, 6.667, 4.81], [4.58, 3.1, 9.364], [9.19, 8.794, 0.765], [8.52, 1.388, 7.16], [9.582, 7.488, 5.759], [0.104, 10.079, 6.257]], "Si": [[9.939, 2.153, 3.045], [4.157, 4.626, 9.186]], "Zn": [[8.667, 0.201, 0.804], [3.353, 9.612, 2.784], [1.5, 8.488, 1.277], [7.822, 7.526, 5.03], [0.495, 6.366, 5.139], [3.183, 8.252, 5.816], [8.078, 4.639, 10.177], [4.75, 7.122, 0.765], [0.832, 10.044, 4.418], [1.242, 3.469, 5.611], [4.866, 0.003, 5.098], [9.491, 4.778, 7.457], [0.308, 10.257, 9.215], [6.592, 9.305, 2.496], [1.211, 3.022, 8.684], [2.156, 5.703, 0.02]]}}, "structure_relaxed_by_dft": {"cubic_cell_side_angstrom": 10.528, "positions_angstrom": {"Al": [[9.446, 8.214, 2.481], [6.192, 5.305, 6.712], [5.857, 2.105, 9.78], [2.805, 0.425, 10.31], [10.142, 7.068, 9.578], [5.962, 2.932, 4.861], [5.712, 9.862, 9.847], [3.755, 3.495, 2.973], [7.618, 5.969, 2.289], [4.848, 1.342, 1.776], [1.642, 2.584, 1.137], [1.782, 6.055, 7.74], [8.494, 4.452, 4.786], [3.043, 6.413, 3.164], [8.772, 2.146, 8.774], [7.176, 2.88, 2.3], [3.283, 8.536, 8.806], [6.801, 0.715, 7.01], [7.637, 8.047, 10.508], [10.457, 8.378, 6.865], [10.034, 1.148, 6.219], [0.177, 5.222, 2.282], [6.051, 8.364, 7.338], [3.55, 4.924, 5.348]], "O": [[2.158, 5.038, 6.365], [0.611, 1.717, 2.195], [3.291, 2.297, 1.789], [2.496, 7.052, 8.961], [4.424, 8.671, 10.124], [6.662, 7.207, 1.361], [7.509, 4.42, 1.48], [1.791, 1.854, 10.089], [6.498, 6.987, 6.41], [7.556, 5.76, 4.025], [6.266, 2.061, 1.007], [0.105, 5.996, 8.261], [9.809, 3.855, 3.101], [0.45, 8.82, 3.039], [10.112, 4.579, 5.534], [5.111, 10.461, 2.912], [7.324, 2.991, 9.292], [7.542, 3.096, 4.127], [2.456, 4.536, 8.798], [3.057, 9.798, 4.671], [1.329, 5.996, 3.385], [9.79, 3.562, 8.94], [5.017, 5.33, 7.998], [4.148, 5.418, 10.503], [4.55, 0.672, 0.05], [0.708, 6.913, 0.451], [9.363, 6.427, 2.27], [7.72, 4.472, 6.499], [9.445, 0.838, 9.713], [2.238, 9.963, 8.966], [8.028, 8.648, 3.446], [5.314, 2.625, 3.22], [5.729, 1.567, 5.886], [6.893, 9.76, 0.623], [10.044, 1.556, 4.523], [0.719, 2.164, 6.954], [8.544, 1.653, 2.221], [1.204, 4.291, 1.154], [8.48, 6.515, 9.932], [3.317, 7.717, 2.056], [6.748, 8.541, 8.964], [10.12, 8.56, 8.588], [4.032, 5.121, 2.626], [4.294, 8.628, 7.367], [2.859, 3.492, 4.47], [6.502, 9.69, 6.24], [6.195, 0.667, 8.684], [5.214, 4.371, 5.532], [2.276, 10.149, 1.233], [1.488, 7.558, 6.539], [3.667, 6.615, 4.794], [4.526, 3.045, 9.264], [9.163, 8.771, 0.803], [8.485, 1.355, 7.131], [9.516, 7.419, 5.776], [0.093, 10.019, 6.2]], "Si": [[9.883, 2.198, 3.041], [4.118, 4.573, 9.109]], "Zn": [[8.645, 0.227, 0.82], [3.344, 9.566, 2.723], [1.444, 8.441, 1.3], [7.769, 7.506, 5.018], [0.495, 6.333, 5.115], [3.197, 8.175, 5.817], [8.121, 4.586, 10.108], [4.741, 7.065, 0.745], [1.019, 9.877, 4.483], [1.206, 3.421, 5.555], [4.908, 10.507, 5.036], [9.425, 4.781, 7.412], [0.327, 10.252, 9.158], [6.554, 9.231, 2.461], [1.184, 3.014, 8.647], [2.167, 5.685, 0.036]]}}, "run_times": ["melt and quench on the learned potential PET-MAD-S 1.6 (with VASP's single points, to correct its pressure), 6 runs (98 to 101 atoms): 2,015 to 3,957 s each on 16 vCPUs (AMD EPYC, Intel Xeon).", "r²SCAN+rVV10 relaxation in VASP, 6 runs (98 to 101 atoms): 427 to 2,318 s each on 16 vCPUs (AMD EPYC, Intel Xeon).", "r²SCAN response to a field in VASP, 4 runs (98 to 101 atoms): 960 to 1,525 s each on 16 vCPUs (AMD EPYC, Intel Xeon).", "r²SCAN+rVV10 force constants in VASP, 4 runs (98 to 101 atoms): 997 to 1,490 s each on 16 vCPUs (AMD EPYC, Intel Xeon).", "r²SCAN+rVV10 elastic constants in VASP, 6 runs (98 to 101 atoms): 1,353 to 2,378 s each on 16 vCPUs (AMD EPYC, Intel Xeon).", "HSE06 levels in VASP, 4 runs (98 to 101 atoms): 117 to 262 s each on 16 vCPUs (AMD EPYC, Intel Xeon).", "r²SCAN optical spectrum in VASP, 4 runs (98 to 101 atoms): 1,222 to 1,368 s each on 16 vCPUs (AMD EPYC)."]}